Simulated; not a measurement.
{"formula": "MnIrTe4", "space_group": "P2/m", "property": "plasma frequency and Fermi velocity", "method": {"name": "r²SCAN+rVV10", "program": "The DFT code and BoltzTraP2 26.3.1", "known_error": "In our tests on 28 metals, its plasma frequencies missed the measured ones by 13% in the median and were mostly too high, most of all in the magnets Fe and FeSn, at 1.7 and 2.6 times the measured."}, "notes": ["BoltzTraP2 interpolated the bands from 1404 irreducible k-points. The sums over the Fermi surface are at 300 K, without spin–orbit coupling. The plasma frequency is Drude's, unscreened. All electrons are taken to have one mean free path λ, which isn't calculated. Correlations that make electrons heavier are left out.", "These are the figures of the magnetic order that is given, and can change much with that order.", "The remaining notes are on the crystal's structure and ground state.", "r²SCAN+rVV10 can give a metal moments that are too large, or that the real one lacks, and can choose the wrong order."], "values": {"plasma_frequency_eV": 2.64, "rms_fermi_velocity_1e5_m_per_s": 4.32, "resistivity_times_mean_free_path_1e-16_ohm_m2": 32.9, "lowest_plasma_frequency_eV": 1.98, "highest_plasma_frequency_eV": 2.97, "resistivity_times_mean_free_path_along_best_axis_1e-16_ohm_m2": 25.5, "resistivity_times_mean_free_path_along_worst_axis_1e-16_ohm_m2": 54.2}, "structure": {"cell": {"a": 5.558, "b": 3.984, "c": 6.875, "beta": 90.74}, "sites": [["Mn", "1a", 0, 0, 0], ["Ir", "1f", 0, 0.5, 0.5], ["Te", "2m", 0.2536, 0, 0.3483], ["Te", "2n", 0.2519, 0.5, 0.8306]], "relaxed_in": "r²SCAN+rVV10", "starting_structure": "a calculated one from the Alexandria database"}, "ground_state": {"method": "r²SCAN+rVV10", "program": "dft", "energy_above_hull_meV_per_atom": 40, "magnetic_order": "antiferromagnetic"}, "notes_on_the_results": {"notes": ["The plasma frequency is 2.97 eV along b, 2.85 at 13° from the normal to the ab plane and 1.98 at 13° from a, with a root mean square of 2.64. On their own k-mesh, these sums have 0.36 states per eV and atom at the Fermi level.", "The resistivity times λ is 25.5 × 10⁻¹⁶ Ω m² along b, 29.8 at 8° from the normal to the ab plane and 54.2 at 8° from a, with a harmonic mean of 32.9."]}, "run_times": {"this_property": ["r²SCAN+rVV10 single point with band energies, 9 runs (12 atoms, 294 k-points, spin-polarised): from 35 s (bands at 72 k-points) to 67 s (bands at 468 k-points) on 16 vCPUs (AMD EPYC), summing to 8.4 min.", "BoltzTraP2, band interpolation and Boltzmann transport, 4 runs (12 atoms): from 3 s (14 bands, 72 irreducible k-points) to 11 s (16 bands, 1,404 irreducible k-points) on 4 vCPUs (AMD EPYC), summing to 23 s.", "Together these used 2.3 vCPU-hours."]}}